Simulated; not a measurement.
{"series": "Responses to fields and strains: AlN with n Zn on cation sites and n Hf on cation sites, in a cell of 48 formula units, as a film at +1% strain", "what_changes": "the number n", "about": "These values are gathered from the members' own records, and the series may have further members that aren't given here. A pair of members is compared in the methods that have both. The methods disagree on it if two put it in opposite orders, each by more than any stated margin, and it's otherwise too close to tell if one is within that margin. Signs are counted likewise. A percentage is null where the mean size is within the margin. Agreement between methods doesn't show that they're right.", "quantities": [{"quantity": "the wurtzite phase's static permittivity along c", "methods_and_checks": ["DFT, for one domain at 0 K, from structures that the learned potential PET-MAD proposed. Each functional has its own relaxations. Against measurements, the static permittivity of stress-free cells in r²SCAN+rVV10 had errors of −35 to +15% (9 values) in AlN and its alloys."], "members": [{"member": "n = 0 (Al48N48)", "r²SCAN+rVV10": 9.34, "r²SCAN": 9.35, "PBEsol": 10.02, "LDA": 9.75}, {"member": "n = 4 (Al40Zn4Hf4N48)", "r²SCAN+rVV10": 11.63, "r²SCAN": 11.69, "PBEsol": 12.54, "LDA": 12.19}, {"member": "n = 8 (Al32Zn8Hf8N48)", "r²SCAN+rVV10": 13.45, "r²SCAN": 13.5, "PBEsol": 14.55, "LDA": 14.22}], "agreement": {"margin": 0.05, "all methods": {"on_each_member's_sign": {"agree": 3, "disagree": 0}, "on_each_pair's_order": {"agree": 3, "disagree": 0}}, "r²SCAN against r²SCAN+rVV10": {"on_each_member's_sign": {"agree": 3, "disagree": 0}, "on_each_pair's_order": {"agree": 3, "disagree": 0}, "mean_difference": 0.04, "mean_absolute_difference_as_percent_of_the_mean_size": 0.3, "mean_absolute_difference_in_changes_between_members_as_percent_of_their_mean_size": 1.2}, "PBEsol against r²SCAN+rVV10": {"on_each_member's_sign": {"agree": 3, "disagree": 0}, "on_each_pair's_order": {"agree": 3, "disagree": 0}, "mean_difference": 0.897, "mean_absolute_difference_as_percent_of_the_mean_size": 7.8, "mean_absolute_difference_in_changes_between_members_as_percent_of_their_mean_size": 10.2}, "LDA against r²SCAN+rVV10": {"on_each_member's_sign": {"agree": 3, "disagree": 0}, "on_each_pair's_order": {"agree": 3, "disagree": 0}, "mean_difference": 0.58, "mean_absolute_difference_as_percent_of_the_mean_size": 5.1, "mean_absolute_difference_in_changes_between_members_as_percent_of_their_mean_size": 8.8}}}, {"quantity": "the wurtzite phase's e33, in C/m²", "methods_and_checks": ["DFT, for one domain at 0 K, from structures that the learned potential PET-MAD proposed. Each functional has its own relaxations. Against measurements, the constants e of stress-free cells in r²SCAN+rVV10 had errors of −13 to +24% (14 values) in AlN and its alloys."], "members": [{"member": "n = 0 (Al48N48)", "r²SCAN+rVV10": 1.69, "r²SCAN": 1.65, "PBEsol": 1.78, "LDA": 1.84}, {"member": "n = 4 (Al40Zn4Hf4N48)", "r²SCAN+rVV10": 1.98, "r²SCAN": 1.91, "PBEsol": 2.09, "LDA": 2.17}, {"member": "n = 8 (Al32Zn8Hf8N48)", "r²SCAN+rVV10": 2.4, "r²SCAN": 2.31, "PBEsol": 2.54, "LDA": 2.65}], "agreement": {"margin": 0.015, "all methods": {"on_each_member's_sign": {"agree": 3, "disagree": 0}, "on_each_pair's_order": {"agree": 3, "disagree": 0}}, "r²SCAN against r²SCAN+rVV10": {"on_each_member's_sign": {"agree": 3, "disagree": 0}, "on_each_pair's_order": {"agree": 3, "disagree": 0}, "mean_difference": -0.0667, "mean_absolute_difference_as_percent_of_the_mean_size": 3.3, "mean_absolute_difference_in_changes_between_members_as_percent_of_their_mean_size": 7.0}, "PBEsol against r²SCAN+rVV10": {"on_each_member's_sign": {"agree": 3, "disagree": 0}, "on_each_pair's_order": {"agree": 3, "disagree": 0}, "mean_difference": 0.113, "mean_absolute_difference_as_percent_of_the_mean_size": 5.6, "mean_absolute_difference_in_changes_between_members_as_percent_of_their_mean_size": 7.0}, "LDA against r²SCAN+rVV10": {"on_each_member's_sign": {"agree": 3, "disagree": 0}, "on_each_pair's_order": {"agree": 3, "disagree": 0}, "mean_difference": 0.197, "mean_absolute_difference_as_percent_of_the_mean_size": 9.7, "mean_absolute_difference_in_changes_between_members_as_percent_of_their_mean_size": 14.1}}}, {"quantity": "the wurtzite phase's d33 with its plane clamped, in pm/V", "methods_and_checks": ["DFT, for one domain at 0 K, from structures that the learned potential PET-MAD proposed. Each functional has its own relaxations. Against measurements, the constants d of stress-free cells in r²SCAN+rVV10 had errors of −22 to +28% (9 values) in AlN and its alloys."], "members": [{"member": "n = 0 (Al48N48)", "r²SCAN+rVV10": 4.78, "r²SCAN": 4.65, "PBEsol": 5.5, "LDA": 5.43}, {"member": "n = 4 (Al40Zn4Hf4N48)", "r²SCAN+rVV10": 6.66, "r²SCAN": 6.43, "PBEsol": 7.72, "LDA": 7.67}, {"member": "n = 8 (Al32Zn8Hf8N48)", "r²SCAN+rVV10": 9.95, "r²SCAN": 9.56, "PBEsol": 11.55, "LDA": 11.53}], "agreement": {"margin": 0.05, "all methods": {"on_each_member's_sign": {"agree": 3, "disagree": 0}, "on_each_pair's_order": {"agree": 3, "disagree": 0}}, "r²SCAN against r²SCAN+rVV10": {"on_each_member's_sign": {"agree": 3, "disagree": 0}, "on_each_pair's_order": {"agree": 3, "disagree": 0}, "mean_difference": -0.25, "mean_absolute_difference_as_percent_of_the_mean_size": 3.5, "mean_absolute_difference_in_changes_between_members_as_percent_of_their_mean_size": 5.0}, "PBEsol against r²SCAN+rVV10": {"on_each_member's_sign": {"agree": 3, "disagree": 0}, "on_each_pair's_order": {"agree": 3, "disagree": 0}, "mean_difference": 1.13, "mean_absolute_difference_as_percent_of_the_mean_size": 15.8, "mean_absolute_difference_in_changes_between_members_as_percent_of_their_mean_size": 17.0}, "LDA against r²SCAN+rVV10": {"on_each_member's_sign": {"agree": 3, "disagree": 0}, "on_each_pair's_order": {"agree": 3, "disagree": 0}, "mean_difference": 1.08, "mean_absolute_difference_as_percent_of_the_mean_size": 15.1, "mean_absolute_difference_in_changes_between_members_as_percent_of_their_mean_size": 18.0}}}, {"quantity": "the wurtzite phase's thickness coupling kt², in %", "methods_and_checks": ["DFT, for one domain at 0 K, from structures that the learned potential PET-MAD proposed. Each functional has its own relaxations. Against measurements, the coupling of stress-free cells in r²SCAN+rVV10 had errors of −4 to +94% (7 values) in AlN and its alloys."], "members": [{"member": "n = 0 (Al48N48)", "r²SCAN+rVV10": 8.9, "r²SCAN": 8.5, "PBEsol": 10.0, "LDA": 10.4}, {"member": "n = 4 (Al40Zn4Hf4N48)", "r²SCAN+rVV10": 11.3, "r²SCAN": 10.6, "PBEsol": 12.7, "LDA": 13.4}, {"member": "n = 8 (Al32Zn8Hf8N48)", "r²SCAN+rVV10": 16.7, "r²SCAN": 15.6, "PBEsol": 18.5, "LDA": 19.5}], "agreement": {"margin": 0.15, "all methods": {"on_each_member's_sign": {"agree": 3, "disagree": 0}, "on_each_pair's_order": {"agree": 3, "disagree": 0}}, "r²SCAN against r²SCAN+rVV10": {"on_each_member's_sign": {"agree": 3, "disagree": 0}, "on_each_pair's_order": {"agree": 3, "disagree": 0}, "mean_difference": -0.733, "mean_absolute_difference_as_percent_of_the_mean_size": 6.0, "mean_absolute_difference_in_changes_between_members_as_percent_of_their_mean_size": 9.0}, "PBEsol against r²SCAN+rVV10": {"on_each_member's_sign": {"agree": 3, "disagree": 0}, "on_each_pair's_order": {"agree": 3, "disagree": 0}, "mean_difference": 1.43, "mean_absolute_difference_as_percent_of_the_mean_size": 11.7, "mean_absolute_difference_in_changes_between_members_as_percent_of_their_mean_size": 9.0}, "LDA against r²SCAN+rVV10": {"on_each_member's_sign": {"agree": 3, "disagree": 0}, "on_each_pair's_order": {"agree": 3, "disagree": 0}, "mean_difference": 2.13, "mean_absolute_difference_as_percent_of_the_mean_size": 17.3, "mean_absolute_difference_in_changes_between_members_as_percent_of_their_mean_size": 16.7}}}, {"quantity": "the wurtzite phase's C33, in GPa", "methods_and_checks": ["DFT, for one domain at 0 K, from structures that the learned potential PET-MAD proposed. Each functional has its own relaxations. Against measurements, the stiffness of stress-free cells in r²SCAN+rVV10 had errors of −16 to +14% (19 values) in AlN and its alloys."], "members": [{"member": "n = 0 (Al48N48)", "r²SCAN+rVV10": 355.0, "r²SCAN": 355.0, "PBEsol": 325.0, "LDA": 340.0}, {"member": "n = 4 (Al40Zn4Hf4N48)", "r²SCAN+rVV10": 296.0, "r²SCAN": 297.0, "PBEsol": 271.0, "LDA": 283.0}, {"member": "n = 8 (Al32Zn8Hf8N48)", "r²SCAN+rVV10": 242.0, "r²SCAN": 242.0, "PBEsol": 220.0, "LDA": 230.0}], "agreement": {"margin": 1.5, "all methods": {"on_each_member's_sign": {"agree": 3, "disagree": 0}, "on_each_pair's_order": {"agree": 3, "disagree": 0}}, "r²SCAN against r²SCAN+rVV10": {"on_each_member's_sign": {"agree": 3, "disagree": 0}, "on_each_pair's_order": {"agree": 3, "disagree": 0}, "mean_difference": 0.333, "mean_absolute_difference_as_percent_of_the_mean_size": 0.1, "mean_absolute_difference_in_changes_between_members_as_percent_of_their_mean_size": 0.9}, "PBEsol against r²SCAN+rVV10": {"on_each_member's_sign": {"agree": 3, "disagree": 0}, "on_each_pair's_order": {"agree": 3, "disagree": 0}, "mean_difference": -25.7, "mean_absolute_difference_as_percent_of_the_mean_size": 8.6, "mean_absolute_difference_in_changes_between_members_as_percent_of_their_mean_size": 7.1}, "LDA against r²SCAN+rVV10": {"on_each_member's_sign": {"agree": 3, "disagree": 0}, "on_each_pair's_order": {"agree": 3, "disagree": 0}, "mean_difference": -13.3, "mean_absolute_difference_as_percent_of_the_mean_size": 4.5, "mean_absolute_difference_in_changes_between_members_as_percent_of_their_mean_size": 2.7}}}]}